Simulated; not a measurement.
{"formula": "Pu3ICl7", "space_group": "P3m1", "property": "magnetic ground state among collinear orders", "method": {"name": "r²SCAN+rVV10", "program": "dft", "known_error": "On compounds of Ce, Yb and the actinides in our tests, it told rightly whether a magnet has a net moment or is an antiferromagnet in 29 of 41, and gave moments to 30 of 43 that have no magnetic order. Its competing phases and elements may have used any of our builds. Put on one zero, their energies agreed within 0.13 meV per atom in nine of ten, but about one magnetic run in fifty ended in another state."}, "notes": ["The moments are spins alone, and a site's is that within a sphere whose radius is about 0.4 of its atom's shortest bond.", "The values with spin–orbit coupling rest on a further run, with no atom moved and the spins started along c. All the others leave it out. A small change in an actinide's spin doesn't show that the coupling matters little.", "The polarisation is averaged over about 0.1 eV.", "A partly filled 5f shell has several states in r²SCAN, and a calculation can end in one that is up to 0.1 eV per atom above the lowest, with another gap and another ranking of the magnetic orders. In our tests, r²SCAN's volumes for metals with moments on plutonium ran from 6% too small to 10% too large. In our tests, r²SCAN put plutonium's dihalides, Pu₂Cl₅ and Pu₂Br₅ 50 to 150 meV per atom below mixtures of the metal and the trihalide. That is doubtful, since a study of the phase diagram of Pu and PuCl₃ found no lower chloride (Los Alamos report LADC-5728).", "The moments on plutonium are the spins alone, without the orbital moment, which opposes the spin and is usually as large or larger. The real moments on plutonium, and their order, may be quite different, and in many such metals they vanish. With five 5f electrons plutonium's real moment is about 1 μB at most, and with six it is zero, so a larger spin here doesn't mean a larger real moment.", "Without a U, r²SCAN+rVV10 can turn an insulating oxide or halide with moments into a metal.", "r²SCAN+rVV10 can give a metal moments that are too large, or that the real one lacks, and can choose the wrong order."], "caution": "Some of these results are doubtful; see the notes after them.", "values": {"magnetic_order": "ferromagnetic", "kind_of_order_is_decided_in_this_method": false, "net_moment_μB_per_formula_unit": 16.0, "magnetisation_T": 0.48, "site_moments_μB": {"Pu": 4.96, "I": -0.04}, "spin_polarisation_at_fermi_level_percent": 100, "whole_band_gap_of_the_insulating_spin_eV": 5.4, "with_spin_orbit": {"sizes_of_spin_moments_μB": {"Pu": 4.8}, "net_spin_moment_μB_per_formula_unit": 15.57}, "without_it_on_the_same_k_points": {"sizes_of_spin_moments_μB": {"Pu": 4.96}, "net_spin_moment_μB_per_formula_unit": 16.0}, "list_of_orders_from_another_structure_or_filling": [{"order": "spins opposed in 2/3 of the Pu–Pu pairs at 4.17 Å, none at 4.33 Å and none at 6.17 Å", "energy_meV_per_magnetic_atom": -8.2}, {"order": "spins opposed in 2/3 of the Pu–Pu pairs at 4.17 Å, none at 4.33 Å and all at 6.17 Å", "energy_meV_per_magnetic_atom": -8.1}, {"order": "spins opposed in none of the Pu–Pu pairs at 4.17 Å, 2/3 at 4.33 Å and all at 6.17 Å", "energy_meV_per_magnetic_atom": -3.6}, {"order": "parallel spins", "energy_meV_per_magnetic_atom": 0}]}, "structure": {"cell": {"a": 8.501, "c": 6.203}, "sites": [["Pu", "3d", 0.1697, 0.8303, 0], ["I", "1a", 0, 0, 0.3151], ["Cl", "1b", "1/3", "2/3", 0.7573], ["Cl", "3d", 0.4837, 0.5163, 0.2364], ["Cl", "3d", 0.8423, 0.1577, 0.7886]], "relaxed_in": "r²SCAN+rVV10", "starting_structure": "a calculated one from the Alexandria database"}, "ground_state": {"method": "r²SCAN+rVV10", "program": "dft", "energy_above_hull_meV_per_atom": 127}, "notes_on_the_results": {"notes": ["By their coarse meshes of k-points, the list's energies can be several meV off.", "The runs in the list of orders had another structure, spin state or filling of the orbitals than the ground state, so their energies don't measure the coupling of its spins.", "The magnetic order is undecided, since an order that lay near or below parallel spins in rougher runs has no final run on this structure. The values are for the lowest that has one.", "This is the lowest state found from 13 collinear starts. The list's distances and energies, per Pu, are from rougher runs with fewer k-points, on the structure to which parallel spins first relaxed. With the two compared states relaxed and with the full k-points, the best other state lies 12.1 meV per Pu higher. The list leaves out further states, from +0.4 up.", "Parallel spins gain 23 meV per Pu by a distortion that changes the crystal's symmetry, to which an opposed order led. Much of that gain may come from another filling of the f orbitals, and not from the atoms' moves.", "A distortion to a lower symmetry strains the crystal by up to 2.0% and shifts atoms by up to 0.05 Å, which is averaged out in the structure that is given.", "Another order, which lay 8.1 meV per Pu below parallel spins in the rougher runs, has no final run on this state's structure. So their lead may be smaller.", "The ground state's Fermi level lies about 0.1 eV above a gap of about 0.5 eV, with 1 electron between them for every 11 atoms. It is a half-metal, with its gap in the minority spin. DFT can miss strong correlation in the 5f bands of plutonium, so the real states at the Fermi level may be quite different."]}}